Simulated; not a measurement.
{"formula": "BaPd2Ge", "space_group": "R-3m", "property": "optical response and colour of a metal", "method": {"name": "r²SCAN", "program": "dft", "known_error": "In our tests on 21 metals, its reflectance near 633 nm missed the measured one by 4 percentage points in the median, but by 19 to 28 in copper, TiN and AuAl₂, and in an earlier test by 38 in VN."}, "notes": ["The spectrum is that of independent particles, without local fields or spin–orbit coupling. The free electrons' damping isn't calculated, but taken as 0.1 eV. The transitions between bands are smeared by 0.1 eV, and their lifetimes, which would smooth peaks and dips, are left out.", "A reflectance is a flat surface's at normal incidence, and the colour is that of its mirror reflection in daylight. They and ε are means over polarisations. The film is free-standing and has that mean ε, and the sunlight is AM1.5G. The sphere is far smaller than the wavelength, and a value for a range is a mean over photon energy. The dip is the lowest clear local minimum from 390 to 750 nm, and its place is only rough.", "The lowest plasmon is taken as the first energy at which ε₁ rises through zero with an ε₂ under 2, or under 5 if that zero is sharp. The strongest peak of energy loss can lie far higher. Over 8 eV ε₁ often grazes zero, so the plasmon can be many eV wide, and another zero could have counted. Its energy hasn't been tested against measurement."], "values": {"unscreened_plasma_energy_of_free_electrons_eV": 5.75, "least_unscreened_plasma_energy_over_polarisations_eV": 1.65, "polarisation_of_plasmon_and_onset": "across c", "lowest_plasmon_eV": 9.88, "interband_onset_eV": null, "reflectance_percent": {"450 nm": 44, "550 nm": 51, "633 nm": 46, "650 nm": 47}, "permittivity_at_633_nm": {"ε1": -0.13, "ε2": 10}, "dip_in_reflectance": {"wavelength_nm": 630, "reflectance_percent": 46}, "interband_ε2": {"0.5 eV": 5.9, "0.75 eV": 5.3, "1 eV": 4.8, "1.25 eV": 5.7, "1.5 eV": 8.5, "2 eV": 10, "3 eV": 4.8, "5 eV": 5.2}, "plasmonic_quality_−ε1/ε2_at_633_nm": 0.01, "colour_CIELAB": {"L*": 76, "a*": -6, "b*": 6, "C*": 8}, "sunlight_absorbed_by_an_opaque_piece_percent": 41, "daylight_through_a_10_nm_film_percent": 40, "width_of_hyperbolic_range_eV": 0.93, "absorption_of_a_small_sphere_in_water_um2_per_um3": {"400 to 700 nm": 32, "700 to 1350 nm": 5.5}, "mean_interband_ε2_from_800_to_2500_nm": 6.0}, "structure": {"cell": {"a": 4.401, "c": 16.798}, "sites": [["Ba", "3a", 0, 0, 0], ["Pd", "6c", 0, 0, 0.1962], ["Ge", "3b", 0, 0, 0.5]], "relaxed_in": "r²SCAN", "starting_structure": "a calculated one from the Alexandria database"}, "ground_state": {"method": "r²SCAN", "program": "dft", "energy_above_hull_meV_per_atom": 55, "magnetic_order": "none"}, "notes_on_the_results": {"notes": ["The free electrons' plasma energy is 5.75 eV (6.9 across c and 1.6 along c). The plasmon is given for light polarised across c, where the crystal conducts best. That polarisation's ε₁ first rises through zero at 3.17 eV, but with an ε₂ of 5.0 that is too damped to count as a plasmon. The lowest zero that is sharp, or has little loss, is the plasmon at 9.88 eV.", "Up to 8 eV, the mean ε₂ of the transitions between bands has local peaks of 11 at 2.1 eV, 7.4 at 4.2 eV and 4.2 at 7.2 eV. For light polarised across c, the ε₂ of the transitions between bands is already over 1 at 0.3 eV, the lowest energy that is looked at, so no onset is given. A clear window, in which it stays under 1 just above the plasmon, is looked for only where the plasmon lies under 5 eV.", "At 633 nm, by axis, ε is −2.4 + 8.2i across c and 4.4 + 15i along c.", "Between 0.5 and 5 eV, a small sphere of it in water absorbs with its most prominent peak at 2.88 eV, where its cross-section for each volume is 50 μm² per μm³ and ε is −2.3 + 4.6i for the polarisation that absorbs most. By 5 eV that cross-section has risen further, to 82. The sphere's plasmon needs ε₁ near −3.5 and a small ε₂.", "From 0.50 eV to 1.43 eV the crystal is hyperbolic: ε₁ is negative for one polarisation and positive for another, and in both larger in size than ε₂. The loss matters least at 0.76 eV, where ε is −78 + 17i across c and 12 + 3.3i along c. Its lower end is set by the positive ε₁, and just beyond it ε is 3.3 + 3.6i along c. Its upper end is set by the positive ε₁, and just beyond it ε is 17 + 17i along c.", "The remaining notes are on the crystal's structure and ground state.", "Another structure of this formula, one from Alexandria in space group Pmmn, lies 31 meV per atom below the crystal."]}, "run_times": {"this_property": ["r²SCAN single point with independent-particle optics (4 atoms, 700 k-points, 175-point k-mesh for the optics, 73 bands, k·p interpolation between the k-points): 64 s on 4 vCPUs (Intel Xeon)."]}}